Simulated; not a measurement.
{"molecule": "MnCp(CO)(N2)", "what": "How carbonyl(cyclopentadienyl)(dinitrogen)manganese ionises, takes up an electron and breaks into ions, in the gas", "formula": "C6H5MnN2O", "ligands": {"Cp": "cyclopentadienyl", "CO": "carbonyl", "N2": "dinitrogen"}, "about": "Each species is calculated as one molecule in vacuum, in its lowest form found. Molecules are chosen to fill series, and some have never been made.", "series": ["The ions of MCp(CO)(N2), in the gas", "The ions of MnCp(CO)L (L neutral), in the gas", "Ions by the loss of Cp from MCp(CO)(N2), in the gas", "Ions by the loss of Cp from MnCp(CO)L (L neutral), in the gas", "Ions by the loss of CO from MCp(CO)(N2), in the gas", "Ions by the loss of CO from MnCp(CO)L (L neutral), in the gas", "Ions by the loss of N2 from MCp(CO)(N2), in the gas", "Ions by the loss of L from MnCp(CO)L (L neutral), in the gas"], "method": {"program": "PySCF 2.15.1, with density fitting. Our own code converges most of its orbitals, by direct minimisation, moves the atoms, and does some of its sums in a faster order.", "structures": "Relaxed in ωB97X-D3(BJ) and def2-TZVP (def2-SVP on C and H past 12 atoms), with core potentials beyond Kr, and with diffuse s and p functions for an anion. Differences of its forces gave the harmonic vibrations. Hirshfeld's charges and spins rest on spherical, spin-restricted Hartree–Fock atoms in their ground configurations, with fractional fillings.", "search": "A neutral's shapes, conformers and spins were searched with the learned potential OrbMol-v2, and then with DFT. Each ion was relaxed in its likely spins, first in def2-SVP, from the neutral's structure, from forms that the potential proposed and, with up to 8 atoms, from stretched and bent ones. It's the lowest form that any start reached, even if its bonds changed. Other isomers weren't searched for, and may lie lower.", "energies": "Differences of single points on those structures, with all electrons and scalar relativity (X2C), in x2c-TZVPPall with diffuse s, p and d functions (on H, x2c-TZVPall with a diffuse s). Each electronic state is the lowest found in ωB97X-D3(BJ), and the other methods start from it. Open shells are unrestricted, and so is a singlet where that was found to lower it. The main method is ωB97M-V, whose VV10 term is added after convergence, and B2GP-PLYP is a double hybrid. Each species has the spin that is lowest in ωB97M-V, unless all three other functionals put another lower. PBE0, and r²SCAN more so, tend to spread a hole or an extra electron too widely, which makes such ions too stable. An anion counts only if it holds its electron, in ωB97M-V and at its own structure, since the energy of one that doesn't depends on the basis.", "shared_terms": "Every method's value includes the same spin–orbit shift, from two-component X2C with Boettger's screening, in a split-valence basis, with 30% exact and 70% non-collinear Slater exchange, whose spin part is scaled where a transition metal's spin would otherwise change. In tests that scaling itself lowered a state by up to 0.14 eV (2% of an ionisation energy), and which states had it isn't recorded. The shift can also miss much of a degenerate level's lowering, which matters most in small radicals of heavy metals. Adiabatic values and thresholds are for 0 K, with the same unscaled zero-point energies. Vertical ones have none. An affinity is positive where the anion lies below the neutral.", "neutrals_whose_search_was_refined_in_PBE0-D3(BJ)_in_dft": ["MnCp(CO)(N2)", "Cp", "CO", "N2"]}, "checks_against_measurements": ["On 24 measured vertical ionisation energies of transition metals' compounds (d⁰ and d¹⁰ halides and oxides, metallocenes and two carbonyls), ωB97M-V is off by a mean of 0.22 eV (2.3%), which passes the limit of 5% that was set beforehand, as do its trends. It had no case like this one, so this counts as unchecked.", "On 23 measured adiabatic ionisation energies of transition metals' compounds (small oxides, carbonyls, Cp compounds and three monofluorides), ωB97M-V is off by a mean of 0.22 eV (2.9%), which passes the limit of 5% that was set beforehand, as do its trends. It had no case like this one, so this counts as unchecked.", "On 36 measured adiabatic electron affinities of transition metals' compounds (mostly oxides and carbonyls, with only two halides), ωB97M-V is off by a mean of 0.20 eV (9.8%), which passes the limit of 12% that was set beforehand, as do its trends. It had no case like this one, so this counts as unchecked.", "On 14 measured vertical detachment energies (two thirds of them of metal halides' closed-shell anions), ωB97M-V is off by a mean of 0.13 eV (2.7%), but that is too few to judge. It gave no value for 1 more. Its mean signed error is -2.0%, and its largest is 0.22 eV. Its differences between related molecules are 17% off, and 5 of the 5 that are clearly not zero have the right sign. The other methods' mean errors are PBE0-D3(BJ) 11.1% on 14, r²SCAN-D4 15.0% on 14, B2GP-PLYP-D3(BJ) 5.4% on 14, CCSD(T) 1.2% on 14.", "On 16 measured thresholds of dissociative ionisation (of halomethanes, three hydrides and three carbonyls), ωB97M-V is off by a mean of 0.25 eV (2.1%), which passes the limit of 3% that was set beforehand, as do its trends. It had no case like this one, so this counts as unchecked.", "Vertical affinities and the other thresholds have no check of their own."], "check_of_the_search": "120 of these molecules, of up to 25 atoms, were drawn at random and calculated again from other starts, with twice the search. Of 63 main-group ones, 59 kept their ionisation energies and adiabatic affinity within 0.05 eV (about 0.5% of an ionisation energy), and in 1 a value changed by over 0.2 eV or only one search found the ion. Of 57 with a transition metal, 54 kept their ionisation energies and adiabatic affinity within 0.05 eV (about 0.5% of an ionisation energy), and in none a value changed by over 0.2 eV or only one search found the ion.", "check_in_a_second_code": "Psi4 1.11 repeated ωB97M-V's single points for 56 small molecules drawn at random, from its own first guess and with no search for the electronic state. Of 99 adiabatic ionisation energies and affinities, 88 agree within 0.02 eV (about 0.2% of an ionisation energy, or 1% of an affinity), and 9 differ by over 0.1 eV. In 8 of those Psi4's total energies are the higher, as they would be if it stopped in a higher state. The median difference is 0.3 meV. ", "doubts": ["Some of these results are doubtful; see the notes after them."], "ionisation": {"vertical_ionisation_energy": {"eV": {"ωB97M-V": 6.63, "PBE0-D3(BJ)": 6.71, "r²SCAN-D4": 7.01, "B2GP-PLYP-D3(BJ)": 6.55}, "agreement": "They agree on its sign, and span 0.46 eV (7% of ωB97M-V's).", "of_which_eV": {"spin–orbit": 0.0}}, "adiabatic_ionisation_energy": {"eV": {"ωB97M-V": 6.04, "PBE0-D3(BJ)": 6.29, "r²SCAN-D4": 7.13, "B2GP-PLYP-D3(BJ)": 6.04}, "agreement": "They agree on its sign, and span 1.09 eV (18% of ωB97M-V's).", "of_which_eV": {"zero-point": -0.09, "spin–orbit": 0.0}}, "the_ion's_relaxation_from_the_neutral's_structure_in_ωB97M-V_eV": -0.5, "the_orbital_that_is_emptied_in_ωB97M-V": {"percent_on": {"Mn 3d": 77, "C 2p": 13, "O 2p": 7}, "rms_radius_Å": 1.3, "without_that_electron_it_is_a": "quartet"}}, "attachment": {"vertical_electron_affinity": {"eV": {"ωB97M-V": 0.47, "PBE0-D3(BJ)": 0.59, "r²SCAN-D4": 0.87, "B2GP-PLYP-D3(BJ)": 0.13}, "agreement": "They agree on its sign, and span 0.74 eV (157% of ωB97M-V's).", "of_which_eV": {"spin–orbit": 0.0}}, "adiabatic_electron_affinity": {"eV": {"ωB97M-V": 0.71, "PBE0-D3(BJ)": 0.91, "r²SCAN-D4": 1.28, "B2GP-PLYP-D3(BJ)": 0.5}, "agreement": "They agree on its sign, and span 0.78 eV (110% of ωB97M-V's).", "of_which_eV": {"zero-point": 0.05, "spin–orbit": 0.0}}, "anion's_vertical_detachment_energy": {"eV": {"ωB97M-V": 0.93, "PBE0-D3(BJ)": 1.03, "r²SCAN-D4": 1.28, "B2GP-PLYP-D3(BJ)": 0.68}, "agreement": "They agree on its sign, and span 0.60 eV (65% of ωB97M-V's).", "of_which_eV": {"spin–orbit": 0.0}}, "the_ion's_relaxation_from_the_neutral's_structure_in_ωB97M-V_eV": -0.19, "the_extra_electron's_orbital_in_the_relaxed_anion_in_ωB97M-V": {"percent_on": {"Mn 3d": 38, "N 2p": 38, "C 2p": 15, "O 2p": 4, "beyond the free atoms' filled and partly filled shells": 5}, "rms_radius_Å": 1.9, "without_that_electron_it_is_a": "triplet"}}, "breaking": {"a_threshold_is": "The least energy that an electron has to bring, for two parts at rest in their lowest forms. An ion can appear later than that, since no barrier or rate of breaking is calculated, and attachment happens only at the molecule's resonances, which aren't calculated either. A negative threshold means that the step gives out energy. To break a bond into neutrals or an ion pair, an electron usually has to excite the molecule first, which can take several eV more than the energy given. Only the breaks that are listed were calculated, and another, such as one within a ligand or the loss of H2 or HX, may need less.", "breaks": [{"parts": [{"species": "Mn(CO)(N2)", "name": "carbonyl(dinitrogen)manganese", "spins": {"Mn(CO)(N2)": "quartet", "Mn(CO)(N2)⁺": "quintet", "Mn(CO)(N2)⁻": "triplet"}, "in_ωB97M-V_eV": {"adiabatic ionisation energy": 5.88, "adiabatic electron affinity": 0.82}}, {"species": "Cp", "name": "cyclopentadienyl radical", "spins": {"Cp": "doublet", "Cp⁺": "triplet", "Cp⁻": "singlet"}, "in_ωB97M-V_eV": {"adiabatic ionisation energy": 8.32, "adiabatic electron affinity": 1.78}}], "thresholds": [{"bond dissociation energy at 0 K": "MnCp(CO)(N2) → Mn(CO)(N2) + Cp", "eV": {"ωB97M-V": 3.65, "PBE0-D3(BJ)": 3.22, "r²SCAN-D4": 3.32, "B2GP-PLYP-D3(BJ)": 3.41}, "agreement": "They agree on its sign, and span 0.43 eV (12% of ωB97M-V's).", "of_which_eV": {"zero-point": -0.2, "spin–orbit": 0.0}}, {"dissociative ionisation": "e⁻ + MnCp(CO)(N2) → Mn(CO)(N2)⁺ + Cp + 2 e⁻", "eV": {"ωB97M-V": 9.53, "PBE0-D3(BJ)": 9.64, "r²SCAN-D4": 10.33, "B2GP-PLYP-D3(BJ)": 9.56}, "agreement": "They agree on its sign, and span 0.80 eV (8% of ωB97M-V's).", "of_which_eV": {"zero-point": -0.21, "spin–orbit": 0.0}, "dissociation_energy_of_MnCp(CO)(N2)⁺_into_these_in_ωB97M-V_eV": 3.49}, {"dissociative ionisation": "e⁻ + MnCp(CO)(N2) → Mn(CO)(N2) + Cp⁺ + 2 e⁻", "eV": {"ωB97M-V": 11.97, "PBE0-D3(BJ)": 11.46, "r²SCAN-D4": 11.52, "B2GP-PLYP-D3(BJ)": 11.6}, "agreement": "They agree on its sign, and span 0.51 eV (4% of ωB97M-V's).", "of_which_eV": {"zero-point": -0.12, "spin–orbit": 0.0}, "dissociation_energy_of_MnCp(CO)(N2)⁺_into_these_in_ωB97M-V_eV": 5.93}, {"dissociative attachment": "e⁻ + MnCp(CO)(N2) → Mn(CO)(N2)⁻ + Cp", "eV": {"ωB97M-V": 2.83, "PBE0-D3(BJ)": 2.74, "r²SCAN-D4": 2.77, "B2GP-PLYP-D3(BJ)": 3.36}, "agreement": "They agree on its sign, and span 0.62 eV (22% of ωB97M-V's).", "of_which_eV": {"zero-point": -0.24, "spin–orbit": 0.0}, "dissociation_energy_of_MnCp(CO)(N2)⁻_into_these_in_ωB97M-V_eV": 3.54}, {"dissociative attachment": "e⁻ + MnCp(CO)(N2) → Mn(CO)(N2) + Cp⁻", "eV": {"ωB97M-V": 1.87, "PBE0-D3(BJ)": 1.48, "r²SCAN-D4": 1.63, "B2GP-PLYP-D3(BJ)": 1.57}, "agreement": "They agree on its sign, and span 0.39 eV (21% of ωB97M-V's).", "of_which_eV": {"zero-point": -0.19, "spin–orbit": 0.0}, "dissociation_energy_of_MnCp(CO)(N2)⁻_into_these_in_ωB97M-V_eV": 2.58}, {"ion pair": "e⁻ + MnCp(CO)(N2) → Mn(CO)(N2)⁺ + Cp⁻ + e⁻", "eV": {"ωB97M-V": 7.75, "PBE0-D3(BJ)": 7.91, "r²SCAN-D4": 8.65, "B2GP-PLYP-D3(BJ)": 7.73}, "agreement": "They agree on its sign, and span 0.92 eV (12% of ωB97M-V's).", "of_which_eV": {"zero-point": -0.21, "spin–orbit": 0.0}}]}, {"parts": [{"species": "MnCp(N2)", "name": "(cyclopentadienyl)(dinitrogen)manganese", "spins": {"MnCp(N2)": "quintet", "MnCp(N2)⁺": "sextet", "MnCp(N2)⁻": "sextet"}, "in_ωB97M-V_eV": {"adiabatic ionisation energy": 5.65, "adiabatic electron affinity, to MnCp(N2)⁻ (as loosely held pieces)": 0.99}, "notes": ["MnCp(N2)⁻ has 1 stretched or broken Mn–N bond (5.77 Å). Without the long bond, its pieces are C5H5Mn (Hirshfeld charge -0.98) and N2 (Hirshfeld charge -0.02).", "In the search's def2-SVP, the lowest form with the neutral's bonds is a quartet 0.3 eV higher, which may not be a minimum."]}, {"species": "CO", "name": "carbon monoxide", "spins": {"CO": "singlet", "CO⁺": "doublet"}, "in_ωB97M-V_eV": {"adiabatic ionisation energy": 14.21}, "notes": ["No form of CO⁻ was found that holds its electron and lies less than 1 eV above CO, in ωB97X-D3(BJ) and without zero-point energy."]}], "thresholds": [{"bond dissociation energy at 0 K": "MnCp(CO)(N2) → MnCp(N2) + CO", "eV": {"ωB97M-V": 0.96, "PBE0-D3(BJ)": 1.04, "r²SCAN-D4": 1.59, "B2GP-PLYP-D3(BJ)": 1.36}, "agreement": "They agree on its sign, and span 0.63 eV (66% of ωB97M-V's).", "of_which_eV": {"zero-point": -0.15, "spin–orbit": 0.0}}, {"dissociative ionisation": "e⁻ + MnCp(CO)(N2) → MnCp(N2)⁺ + CO + 2 e⁻", "eV": {"ωB97M-V": 6.61, "PBE0-D3(BJ)": 6.86, "r²SCAN-D4": 7.7, "B2GP-PLYP-D3(BJ)": 6.64}, "agreement": "They agree on its sign, and span 1.09 eV (16% of ωB97M-V's).", "of_which_eV": {"zero-point": -0.12, "spin–orbit": 0.0}, "dissociation_energy_of_MnCp(CO)(N2)⁺_into_these_in_ωB97M-V_eV": 0.57}, {"dissociative ionisation": "e⁻ + MnCp(CO)(N2) → MnCp(N2) + CO⁺ + 2 e⁻", "eV": {"ωB97M-V": 15.17, "PBE0-D3(BJ)": 15.02, "r²SCAN-D4": 15.42, "B2GP-PLYP-D3(BJ)": 15.38}, "agreement": "They agree on its sign, and span 0.40 eV (3% of ωB97M-V's).", "of_which_eV": {"zero-point": -0.14, "spin–orbit": 0.0}, "dissociation_energy_of_MnCp(CO)(N2)⁺_into_these_in_ωB97M-V_eV": 9.13}, {"dissociative attachment": "e⁻ + MnCp(CO)(N2) → MnCp(N2)⁻ (as loosely held pieces) + CO", "eV": {"ωB97M-V": -0.04, "PBE0-D3(BJ)": 0.41, "r²SCAN-D4": 1.45, "B2GP-PLYP-D3(BJ)": -0.08}, "agreement": "They disagree on its sign, and span 1.53 eV.", "of_which_eV": {"zero-point": -0.18, "spin–orbit": 0.0}, "dissociation_energy_of_MnCp(CO)(N2)⁻_into_these_in_ωB97M-V_eV": 0.67}, {"ion pair": "e⁻ + MnCp(CO)(N2) → MnCp(N2)⁻ (as loosely held pieces) + CO⁺ + e⁻", "eV": {"ωB97M-V": 14.18, "PBE0-D3(BJ)": 14.39, "r²SCAN-D4": 15.28, "B2GP-PLYP-D3(BJ)": 13.94}, "agreement": "They agree on its sign, and span 1.34 eV (9% of ωB97M-V's).", "of_which_eV": {"zero-point": -0.18, "spin–orbit": 0.0}}]}, {"parts": [{"species": "MnCp(CO)", "name": "carbonyl(cyclopentadienyl)manganese", "spins": {"MnCp(CO)": "quintet", "MnCp(CO)⁺": "sextet", "MnCp(CO)⁻": "quartet"}, "in_ωB97M-V_eV": {"adiabatic ionisation energy": 6.1, "adiabatic electron affinity": 0.5}}, {"species": "N2", "name": "nitrogen", "spins": {"N2": "singlet", "N2⁺": "doublet"}, "in_ωB97M-V_eV": {"adiabatic ionisation energy": 15.95}, "notes": ["No form of N2⁻ was found that holds its electron and lies less than 1 eV above N2, in ωB97X-D3(BJ) and without zero-point energy."]}], "thresholds": [{"bond dissociation energy at 0 K": "MnCp(CO)(N2) → MnCp(CO) + N2", "eV": {"ωB97M-V": 0.15, "PBE0-D3(BJ)": 0.23, "r²SCAN-D4": 0.77, "B2GP-PLYP-D3(BJ)": 0.45}, "agreement": "They agree on its sign, and span 0.62 eV (413% of ωB97M-V's).", "of_which_eV": {"zero-point": -0.12, "spin–orbit": 0.0}}, {"dissociative ionisation": "e⁻ + MnCp(CO)(N2) → MnCp(CO)⁺ + N2 + 2 e⁻", "eV": {"ωB97M-V": 6.25, "PBE0-D3(BJ)": 6.43, "r²SCAN-D4": 7.22, "B2GP-PLYP-D3(BJ)": 6.26}, "agreement": "They agree on its sign, and span 0.97 eV (16% of ωB97M-V's).", "of_which_eV": {"zero-point": -0.1, "spin–orbit": 0.0}, "dissociation_energy_of_MnCp(CO)(N2)⁺_into_these_in_ωB97M-V_eV": 0.21}, {"dissociative ionisation": "e⁻ + MnCp(CO)(N2) → MnCp(CO) + N2⁺ + 2 e⁻", "eV": {"ωB97M-V": 16.1, "PBE0-D3(BJ)": 15.96, "r²SCAN-D4": 16.33, "B2GP-PLYP-D3(BJ)": 16.01}, "agreement": "They agree on its sign, and span 0.37 eV (2% of ωB97M-V's).", "of_which_eV": {"zero-point": -0.13, "spin–orbit": 0.0}, "dissociation_energy_of_MnCp(CO)(N2)⁺_into_these_in_ωB97M-V_eV": 10.06}, {"dissociative attachment": "e⁻ + MnCp(CO)(N2) → MnCp(CO)⁻ + N2", "eV": {"ωB97M-V": -0.35, "PBE0-D3(BJ)": -0.37, "r²SCAN-D4": -0.08, "B2GP-PLYP-D3(BJ)": -0.04}, "agreement": "They leave its sign open, as one is within 0.05 eV of zero, and span 0.33 eV (94% of ωB97M-V's).", "of_which_eV": {"zero-point": -0.17, "spin–orbit": 0.0}, "dissociation_energy_of_MnCp(CO)(N2)⁻_into_these_in_ωB97M-V_eV": 0.35}, {"ion pair": "e⁻ + MnCp(CO)(N2) → MnCp(CO)⁻ + N2⁺ + e⁻", "eV": {"ωB97M-V": 15.6, "PBE0-D3(BJ)": 15.36, "r²SCAN-D4": 15.48, "B2GP-PLYP-D3(BJ)": 15.52}, "agreement": "They agree on its sign, and span 0.24 eV (2% of ωB97M-V's).", "of_which_eV": {"zero-point": -0.18, "spin–orbit": 0.0}}]}], "notes": ["In ωB97M-V the lowest dissociative ionisation here is e⁻ + MnCp(CO)(N2) → MnCp(CO)⁺ + N2 + 2 e⁻, at 6.25 eV. It's the lowest in the other methods too.", "In ωB97M-V the lowest dissociative attachment here is e⁻ + MnCp(CO)(N2) → MnCp(CO)⁻ + N2, at -0.35 eV. Another is lower in B2GP-PLYP-D3(BJ)."]}, "structures": [{"species": "MnCp(CO)(N2)", "spin": "triplet", "⟨S²⟩_in_ωB97M-V": 2.05, "spins_relaxed": ["singlet", "triplet"], "electronic_energies_of_other_low_spins_over_this_one_eV": {"singlet": {"ωB97M-V": 0.35, "PBE0-D3(BJ)": 0.4, "r²SCAN-D4": 0.25, "B2GP-PLYP-D3(BJ)": -0.18, "note": "This is a mixture of spins (⟨S²⟩ is 0.57 in ωB97M-V), so the pure singlet's gap may differ much."}}, "in_ωB97X-D3(BJ)": {"parts": [{"part": "Mn", "count": 1, "Hirshfeld_charge_e": 0.1, "Hirshfeld_spin": 1.92}, {"part": "Cp", "count": 1, "distances_Å": {"Mn–C": [2.146, 2.147, 2.196, 2.197, 2.198]}, "Hirshfeld_charge_e": -0.04, "Hirshfeld_spin": 0.06}, {"part": "CO", "count": 1, "distances_Å": {"Mn–C": 1.807}, "Hirshfeld_charge_e": -0.11, "Hirshfeld_spin": -0.04}, {"part": "N2", "count": 1, "distances_Å": {"Mn–N": 1.925}, "Hirshfeld_charge_e": 0.04, "Hirshfeld_spin": 0.06}], "angles_degrees": {"C–Mn–Cp": [126], "C–Mn–N": [101], "Cp–Mn–N": [133]}, "zero_point_energy_eV": 2.763, "atoms_Å": "Mn 0.000 0.000 0.000; C 1.369 1.188 1.151; C 1.643 -0.171 1.450; C 2.021 -0.823 0.241; C 2.041 0.148 -0.801; C 1.618 1.388 -0.255; H 1.068 1.959 1.860; H 1.539 -0.648 2.426; H 2.287 -1.876 0.139; H 2.294 -0.041 -1.844; H 1.537 2.335 -0.787; C -1.342 1.209 -0.062; O -2.121 2.057 -0.077; N -0.953 -1.624 -0.404; N -1.467 -2.567 -0.631"}}, {"species": "MnCp(CO)(N2)⁺", "spin": "sextet", "⟨S²⟩_in_ωB97M-V": 8.76, "spins_relaxed": ["doublet", "quartet", "sextet"], "electronic_energies_of_other_low_spins_over_this_one_eV": {"quartet": {"ωB97M-V": 0.19, "PBE0-D3(BJ)": 0.16, "r²SCAN-D4": -0.27, "B2GP-PLYP-D3(BJ)": 0.32}}, "starts_relaxed": {"by the learned potential": 72, "by DFT": 7}, "in_ωB97X-D3(BJ)": {"parts": [{"part": "Mn", "count": 1, "Hirshfeld_charge_e": 0.47, "Hirshfeld_spin": 4.52}, {"part": "Cp", "count": 1, "distances_Å": {"Mn–C": [2.28, 2.284, 2.285, 2.285, 2.297]}, "Hirshfeld_charge_e": 0.1, "Hirshfeld_spin": 0.32}, {"part": "CO", "count": 1, "distances_Å": {"Mn–C": 2.261}, "Hirshfeld_charge_e": 0.26, "Hirshfeld_spin": 0.1}, {"part": "N2", "count": 1, "distances_Å": {"Mn–N": 2.421}, "Hirshfeld_charge_e": 0.16, "Hirshfeld_spin": 0.06}], "angles_degrees": {"C–Mn–Cp": [147], "C–Mn–N": [90], "Cp–Mn–N": [123]}, "zero_point_energy_eV": 2.676, "atoms_Å": "Mn 0.000 0.000 0.000; C 1.677 1.019 1.171; C 1.753 -0.388 1.405; C 2.048 -1.026 0.166; C 2.123 -0.021 -0.840; C 1.903 1.246 -0.216; H 1.504 1.786 1.928; H 1.659 -0.881 2.375; H 2.206 -2.096 0.017; H 2.362 -0.182 -1.893; H 1.935 2.218 -0.711; C -2.006 1.039 -0.076; O -2.957 1.628 -0.090; N -1.046 -2.078 -0.669; N -1.382 -3.072 -0.962"}}, {"species": "MnCp(CO)(N2)⁻", "spin": "doublet", "⟨S²⟩_in_ωB97M-V": 1.05, "spins_relaxed": ["doublet", "quartet"], "electronic_energies_of_other_low_spins_over_this_one_eV": {"quartet": {"ωB97M-V": 0.42, "PBE0-D3(BJ)": 0.38, "r²SCAN-D4": 0.9, "B2GP-PLYP-D3(BJ)": 0.66, "note": "This is a mixture of spins (⟨S²⟩ is 4.67 in ωB97M-V), so the pure quartet's gap may differ much."}}, "starts_relaxed": {"by the learned potential": 48, "by DFT": 5}, "in_ωB97X-D3(BJ)": {"parts": [{"part": "Mn", "count": 1, "Hirshfeld_charge_e": -0.01, "Hirshfeld_spin": 1.52}, {"part": "Cp", "count": 1, "distances_Å": {"Mn–C": [2.161, 2.162, 2.229, 2.231, 2.238]}, "Hirshfeld_charge_e": -0.35, "Hirshfeld_spin": 0.06}, {"part": "CO", "count": 1, "distances_Å": {"Mn–C": 1.766}, "Hirshfeld_charge_e": -0.35, "Hirshfeld_spin": -0.25}, {"part": "N2", "count": 1, "distances_Å": {"Mn–N": 1.815}, "Hirshfeld_charge_e": -0.3, "Hirshfeld_spin": -0.33}], "angles_degrees": {"C–Mn–Cp": [135], "C–Mn–N": [93], "Cp–Mn–N": [132]}, "zero_point_energy_eV": 2.714, "atoms_Å": "Mn 0.000 0.000 0.000; C 1.438 1.128 1.154; C 1.675 -0.244 1.454; C 2.034 -0.901 0.243; C 2.080 0.067 -0.799; C 1.691 1.322 -0.248; H 1.152 1.904 1.864; H 1.552 -0.723 2.426; H 2.237 -1.968 0.132; H 2.321 -0.132 -1.844; H 1.629 2.271 -0.781; C -1.419 1.047 -0.098; O -2.351 1.770 -0.155; N -0.945 -1.500 -0.388; N -1.496 -2.455 -0.625"}}], "notes_on_the_results": {"doubts": ["ωB97M-V lies 0.37 eV outside the other functionals' range for e⁻ + MnCp(CO)(N2) → Mn(CO)(N2) + Cp⁺ + 2 e⁻, so the main value is unsure. In smaller compounds of transition metals where it did so, CCSD(T) usually lay towards the others.", "The methods disagree on the spin of MnCp(CO)(N2): the singlet is lower in B2GP-PLYP-D3(BJ), by up to 0.18 eV. The relaxed MnCp(CO)(N2) is taken as the triplet in every method.", "In the reference determinant of B2GP-PLYP-D3(BJ), MnCp(CO)(N2) is a mixture of spins (⟨S²⟩ is 2.50, against 2.00 for a pure triplet), which makes B2GP-PLYP-D3(BJ) less sure.", "The methods disagree on the spin of MnCp(CO)(N2)⁺: the quartet is lower in r²SCAN-D4, by up to 0.27 eV. The relaxed MnCp(CO)(N2)⁺ is taken as the sextet in every method.", "In ωB97M-V, MnCp(CO)(N2)⁻ is a mixture of spins (⟨S²⟩ is 1.05, against 0.75 for a pure doublet), and no energy is corrected for that.", "In the reference determinant of B2GP-PLYP-D3(BJ), Mn(CO)(N2) is a mixture of spins (⟨S²⟩ is 4.52, against 3.75 for a pure quartet), which makes B2GP-PLYP-D3(BJ) less sure.", "The methods disagree on the spin of Mn(CO)(N2)⁻: the quintet is lower in PBE0-D3(BJ), by up to 0.02 eV. The relaxed Mn(CO)(N2)⁻ is taken as the triplet in every method.", "In ωB97M-V, Mn(CO)(N2)⁻ is a mixture of spins (⟨S²⟩ is 3.53, against 2.00 for a pure triplet), and no energy is corrected for that.", "In the reference determinant of B2GP-PLYP-D3(BJ), MnCp(N2) is a mixture of spins (⟨S²⟩ is 6.81, against 6.00 for a pure quintet), which makes B2GP-PLYP-D3(BJ) less sure.", "The methods disagree on the spin of MnCp(N2)⁻: the quartet is lower in r²SCAN-D4, by up to 0.07 eV. The relaxed MnCp(N2)⁻ is taken as the sextet in every method.", "In the reference determinant of B2GP-PLYP-D3(BJ), MnCp(CO) is a mixture of spins (⟨S²⟩ is 6.73, against 6.00 for a pure quintet), which makes B2GP-PLYP-D3(BJ) less sure.", "In ωB97M-V, MnCp(CO)⁻ is a mixture of spins (⟨S²⟩ is 4.41, against 3.75 for a pure quartet), and no energy is corrected for that.", "In ωB97M-V, MnCp(CO)(N2)⁻ at the neutral's structure is a mixture of spins (⟨S²⟩ is 1.09, against 0.75 for a pure doublet), and no energy is corrected for that.", "In the reference determinant of B2GP-PLYP-D3(BJ), MnCp(CO)(N2) at the anion's structure is a mixture of spins (⟨S²⟩ is 2.64, against 2.00 for a pure triplet), which makes B2GP-PLYP-D3(BJ) less sure.", "In r²SCAN-D4 the adiabatic ionisation energy is above the vertical one, by up to 0.20 eV in electronic energy, which a method's own lowest structures and states couldn't give. These are single points on ωB97X-D3(BJ)'s, so at least one of the two values is poor there."]}, "run_times": ["ωB97X-D3(BJ) relaxations of a neutral species, with its vibrations, and its single points in four functionals and with spin–orbit coupling, and its ions at that structure, its Hartree–Fock orbitals and its dipole in small fields, in PySCF, 3 runs (13 to 15 atoms): 1,470 to 2,937 s each on 8 vCPUs (AMD EPYC).", "search over the ions' shapes, conformers and spins, with the learned potential OrbMol-v2, 5 runs (5 to 15 atoms): 28 to 167 s each on 4 vCPUs (AMD EPYC).", "ωB97X-D3(BJ) relaxations of a cation, with its vibrations, and its single points in four functionals and with spin–orbit coupling, in PySCF, 3 runs (13 to 15 atoms): 673 to 2,281 s each on 8 vCPUs (AMD EPYC).", "ωB97X-D3(BJ) relaxations of an anion, with its vibrations, and its single points in four functionals and with spin–orbit coupling, in PySCF, 3 runs (13 to 15 atoms): 1,652 to 4,785 s each on 8 vCPUs (AMD EPYC, Intel Xeon).", "search over shapes, conformers and spins, with the learned potential OrbMol-v2, 3 runs (5 to 13 atoms): 15 to 57 s each on 4 vCPUs (AMD EPYC).", "ωB97X-D3(BJ) relaxations of a neutral species, with its vibrations, and its single points in four functionals and with spin–orbit coupling, and its ions at that structure, its Hartree–Fock orbitals and its dipole in small fields, in PySCF, 4 runs (2 to 10 atoms): 21 to 1,214 s each on 4 vCPUs (AMD EPYC).", "ωB97X-D3(BJ) relaxations of a cation, with its vibrations, and its single points in four functionals and with spin–orbit coupling, in PySCF, 4 runs (2 to 10 atoms): 26 to 649 s each on 4 vCPUs (AMD EPYC).", "ωB97X-D3(BJ) relaxations of an anion, with its vibrations, and its single points in four functionals and with spin–orbit coupling, in PySCF, 2 runs (5 to 10 atoms): 441 to 1,382 s each on 4 vCPUs (AMD EPYC).", "ωB97X-D3(BJ) relaxations of an anion, in PySCF, 2 runs (2 atoms): 14 s each on 4 vCPUs (AMD EPYC)."]}